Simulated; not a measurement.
{"formula": "Cs2SrPaSe4", "space_group": "P2/m", "property": "magnetic ground state among collinear orders", "method": {"name": "r²SCAN+rVV10", "program": "dft", "known_error": "On compounds of Ce, Yb and the actinides in our tests, it told rightly whether a magnet has a net moment or is an antiferromagnet in 29 of 41, and gave moments to 30 of 43 that have no magnetic order. Its competing phases and elements may have used any of our builds. Put on one zero, their energies agreed within 0.13 meV per atom in nine of ten, but about one magnetic run in fifty ended in another state."}, "notes": ["The moments are spins alone, and a site's is that within a sphere whose radius is about 0.4 of its atom's shortest bond.", "The values with spin–orbit coupling rest on a further run, with no atom moved and the spins started along c. All the others leave it out.", "Few compounds of Pa have been made, so a missing competing phase is likelier than usual.", "A partly filled 5f shell has several states in r²SCAN, and a calculation can end in one that is up to 0.1 eV per atom above the lowest, with another gap and another ranking of the magnetic orders.", "The moments on protactinium are the spins alone, without the orbital moment, which opposes the spin and is usually as large or larger. The real moments on protactinium, and their order, may be quite different, or they may vanish.", "r²SCAN puts the filled 5f levels of protactinium too high and the empty ones too low, so the real gap may be much wider than r²SCAN's.", "With spin–orbit coupling a gap in r²SCAN+rVV10 is usually too narrow, so it needn't be nearer the real one than the gap without."], "caution": "Some of these results are doubtful; see the notes after them.", "structure": {"cell": {"a": 7.648, "b": 4.403, "c": 8.677, "beta": 106.9}, "sites": [["Cs", "1a", 0, 0, 0], ["Cs", "1e", 0.5, 0.5, 0], ["Sr", "1f", 0, 0.5, 0.5], ["Pa", "1g", 0.5, 0, 0.5], ["Se", "2m", 0.2553, 0, 0.6922], ["Se", "2n", 0.2886, 0.5, 0.3108]], "relaxed_in": "r²SCAN+rVV10", "starting_structure": "a calculated one from the Alexandria database"}, "values": {"magnetic_order": "antiferromagnetic", "kind_of_order_is_decided_in_this_method": true, "net_moment_μB_per_formula_unit": 0.0, "site_moments_μB": {"Pa": [0.98, -0.98]}, "with_spin_orbit": {"sizes_of_spin_moments_μB": {"Pa": 0.9}}, "without_it_on_the_same_k_points": {"sizes_of_spin_moments_μB": {"Pa": 0.98}}, "list_of_orders": [{"order": "the ground state's order (spins opposed in all of the Pa–Pa pairs at 4.36 Å, none at 7.67 Å and all at 8.68 Å)", "energy_meV_per_magnetic_atom": -0.9}, {"order": "spins opposed in all of the Pa–Pa pairs at 4.36 Å, none at 7.67 Å and none at 8.68 Å", "energy_meV_per_magnetic_atom": -0.9}, {"order": "spins opposed in all of the Pa–Pa pairs at 4.36 Å, all at 7.67 Å and none at 8.68 Å", "energy_meV_per_magnetic_atom": -0.4}, {"order": "spins opposed in all of the Pa–Pa pairs at 4.36 Å, all at 7.67 Å and all at 8.68 Å", "energy_meV_per_magnetic_atom": -0.3}, {"order": "parallel spins", "energy_meV_per_magnetic_atom": 0}]}, "ground_state": {"method": "r²SCAN+rVV10", "program": "dft", "energy_above_hull_meV_per_atom": 0}, "notes_on_the_results": {"notes": ["By their coarse meshes of k-points, the list's energies can be several meV off.", "Spins are opposed in all of the Pa–Pa pairs at 4.40 Å. The spins form alternating (011) layers, 3.9 Å apart.", "This is the lowest state found from nine collinear starts. The list's distances and energies, per Pa, are from rougher runs with fewer k-points, on the structure relaxed from parallel spins. With the two compared states relaxed and with the full k-points, this state lies 1.1 meV per Pa below parallel spins. The list leaves out further states, from 0.0 up."]}}